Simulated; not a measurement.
{"series": "Ir(cyclo[CCHCHCHCH])(CO)2* → Ir(CO)2* + cyclo[CCHCHCHCH]*, on the clean faces of conductors", "what_changes": "the face", "about": "These values are gathered from the members' own records, and the series may have further members that aren't given here. A pair of members is compared in the methods that have both. The methods disagree on it if two put it in opposite orders, each by more than any stated margin, and it's otherwise too close to tell if one is within that margin. Signs are counted likewise. A percentage is null where the mean size is within the margin. Agreement between methods doesn't show that they're right.", "quantities": [{"quantity": "the reaction's energy, in eV", "methods_and_checks": ["Plane-wave PAW DFT. rev-vdW-DF2 made the structures and vibrations, from starts that learned potentials proposed, and r²SCAN+rVV10, optB88-vdW and RPBE are single points on those structures. optB88-vdW is close kin to rev-vdW-DF2, so their agreement shows little, and RPBE has no dispersion, so it binds large fragments too weakly. A star marks what is adsorbed. Each fragment is alone in its cell on a clean face, where a film that grows is crowded and rough. Energies are electronic, with no zero-point energy unless they say so. Against 9 binding energies of H, O and small molecules on Ru, Rh and Ir, derived from measurements, the mean absolute error was 0.33 eV (29% of the mean size) in rev-vdW-DF2, 0.49 (43%) in r²SCAN+rVV10, 0.33 (29%) in optB88-vdW and 0.29 (25%) in RPBE. In rev-vdW-DF2, all of them were too strong. RPBE's error is mostly that of NH₃ and two alkanes, which it binds too weakly or not at all. In rev-vdW-DF2, 7 differences between them of over 0.2 eV (0.61 on average) were 25% off, and 100% had the right sign. So rev-vdW-DF2 missed our pass mark (0.2 eV and 25%, with differences under 50% off and 85% right in sign). Trends between faces are barely tested. No measured case had a halogen, a precursor or a large ligand, or was on Mo or a compound. In all 26 whole reactions that were checked against tabulated enthalpies (of metal halides, carbonyls and RuO₄), all four methods put the way from the gaseous precursor to the film too far uphill, by a mean 1.6 to 1.9 eV a molecule (47% to 57% of the mean size). Their spread doesn't show this error, and how it's shared among the steps is unknown."], "members": [{"member": "Ir(100)", "note": "Ir(cyclo[CCHCHCHCH])(CO)2* has a ring that lies on the slab, and holds its Ir by only one carbon, so it's well on the way to splitting.", "rev-vdW-DF2": 0.52, "r²SCAN+rVV10": 0.55, "optB88-vdW": 0.45, "RPBE": 0.31}, {"member": "Ir(111)", "note": "Ir(cyclo[CCHCHCHCH])(CO)2* has a ring that lies on the slab, and holds its Ir by only one carbon, so it's well on the way to splitting.", "rev-vdW-DF2": 0.73, "r²SCAN+rVV10": 0.76, "optB88-vdW": 0.72, "RPBE": 0.53}, {"member": "Ir(211)", "note": "Ir(cyclo[CCHCHCHCH])(CO)2* has a ring that lies on the slab, and holds its Ir by only one carbon, so it's well on the way to splitting.", "rev-vdW-DF2": 0.06, "r²SCAN+rVV10": -0.06, "optB88-vdW": 0.12, "RPBE": 0.27}, {"member": "IrAl(110)", "note": "Ir(cyclo[CCHCHCHCH])(CO)2* has a ring that lies on the slab, and holds its Ir by only one carbon, so it's well on the way to splitting.", "rev-vdW-DF2": 0.54, "r²SCAN+rVV10": 0.57, "optB88-vdW": 0.42, "RPBE": 0.29}, {"member": "IrSi(011)", "note": "Ir(cyclo[CCHCHCHCH])(CO)2* has a ring that lies on the slab, and holds its Ir by only one carbon, so it's well on the way to splitting.", "rev-vdW-DF2": -0.21, "r²SCAN+rVV10": -0.32, "optB88-vdW": -0.27, "RPBE": -0.37}], "agreement": {"margin": 0.05, "all methods but RPBE": {"on_each_member's_sign": {"agree": 4, "disagree": 1}, "on_each_pair's_order": {"agree": 9, "disagree": 0, "too_close_to_tell": 1}}, "all methods": {"on_each_member's_sign": {"agree": 4, "disagree": 1}, "on_each_pair's_order": {"agree": 7, "disagree": 0, "too_close_to_tell": 3}}, "r²SCAN+rVV10 against rev-vdW-DF2": {"on_each_member's_sign": {"agree": 4, "disagree": 1}, "on_each_pair's_order": {"agree": 9, "disagree": 0, "too_close_to_tell": 1}, "mean_difference": -0.028, "mean_absolute_difference_as_percent_of_the_mean_size": 15.5, "mean_absolute_difference_in_changes_between_members_as_percent_of_their_mean_size": 18.6}, "optB88-vdW against rev-vdW-DF2": {"on_each_member's_sign": {"agree": 5, "disagree": 0}, "on_each_pair's_order": {"agree": 9, "disagree": 0, "too_close_to_tell": 1}, "mean_difference": -0.04, "mean_absolute_difference_as_percent_of_the_mean_size": 15.5, "mean_absolute_difference_in_changes_between_members_as_percent_of_their_mean_size": 17.8}, "RPBE against rev-vdW-DF2": {"on_each_member's_sign": {"agree": 5, "disagree": 0}, "on_each_pair's_order": {"agree": 7, "disagree": 0, "too_close_to_tell": 3}, "mean_difference": -0.122, "mean_absolute_difference_as_percent_of_the_mean_size": 50.0, "mean_absolute_difference_in_changes_between_members_as_percent_of_their_mean_size": 41.1}}}, {"quantity": "the barrier, as the rise from the reactants to the highest of them, the top and the products, in eV", "methods_and_checks": ["Plane-wave PAW DFT. rev-vdW-DF2 made the structures and vibrations, from starts that learned potentials proposed, and r²SCAN+rVV10, optB88-vdW and RPBE are single points on those structures. optB88-vdW is close kin to rev-vdW-DF2, so their agreement shows little, and RPBE has no dispersion, so it binds large fragments too weakly. A star marks what is adsorbed. Each fragment is alone in its cell on a clean face, where a film that grows is crowded and rough. Energies are electronic, with no zero-point energy unless they say so. Against 15 barriers of small molecules on Ru, Rh, Ir and NiAl, derived from measurements (three are those of functionals that match molecular beams, one of them RPBE), the mean absolute error was 0.41 eV (46% of the mean size) in rev-vdW-DF2, 0.50 (55%) in r²SCAN+rVV10, 0.35 (39%) in optB88-vdW and 0.16 (18%) in RPBE. On average rev-vdW-DF2 put the 7 from the gas 0.56 eV (77%) too low, the 5 splittings on the surface 0.29 eV (31%) too low and the 3 recombinations 0.28 eV (22%) too high. In rev-vdW-DF2, 29 differences between them of over 0.2 eV (0.87 on average) were 58% off, and 86% had the right sign. So rev-vdW-DF2 missed our pass mark (0.2 eV and 25%, with differences under 50% off and 85% right in sign). RPBE met it. Trends between faces are barely tested. No measured case had a halogen, a precursor or a large ligand, or was on Mo or a silicide. In all 26 whole reactions that were checked against tabulated enthalpies (of metal halides, carbonyls and RuO₄), all four methods put the way from the gaseous precursor to the film too far uphill, by a mean 1.6 to 1.9 eV a molecule (47% to 57% of the mean size). Their spread doesn't show this error, and how it's shared among the steps is unknown."], "members": [{"member": "Ir(100)", "note": "Ir(cyclo[CCHCHCHCH])(CO)2* has a ring that lies on the slab, and holds its Ir by only one carbon, so it's well on the way to splitting.", "rev-vdW-DF2": 0.75, "r²SCAN+rVV10": 0.8, "optB88-vdW": 0.73, "RPBE": 0.72}, {"member": "Ir(111)", "note": "Ir(cyclo[CCHCHCHCH])(CO)2* has a ring that lies on the slab, and holds its Ir by only one carbon, so it's well on the way to splitting.", "rev-vdW-DF2": 0.84, "r²SCAN+rVV10": 0.91, "optB88-vdW": 0.74, "RPBE": 0.62}, {"member": "Ir(211)", "note": "On the lowest proposed path DFT found no saddle, and its products relaxed straight back to the reactants. The path may rise further, so the barrier is a lower bound for it. Ir(cyclo[CCHCHCHCH])(CO)2* has a ring that lies on the slab, and holds its Ir by only one carbon, so it's well on the way to splitting.", "rev-vdW-DF2": 0.49, "r²SCAN+rVV10": 0.48, "optB88-vdW": 0.49, "RPBE": 0.39}, {"member": "IrAl(110)", "note": "Ir(cyclo[CCHCHCHCH])(CO)2* has a ring that lies on the slab, and holds its Ir by only one carbon, so it's well on the way to splitting.", "rev-vdW-DF2": 1.02, "r²SCAN+rVV10": 1.16, "optB88-vdW": 0.93, "RPBE": 0.88}, {"member": "IrSi(011)", "note": "Ir(cyclo[CCHCHCHCH])(CO)2* has a ring that lies on the slab, and holds its Ir by only one carbon, so it's well on the way to splitting.", "rev-vdW-DF2": 0.78, "r²SCAN+rVV10": 0.86, "optB88-vdW": 0.62, "RPBE": 0.58}], "agreement": {"margin": 0.05, "all methods but RPBE": {"on_each_member's_sign": {"agree": 5, "disagree": 0}, "on_each_pair's_order": {"agree": 7, "disagree": 1, "too_close_to_tell": 2}}, "all methods": {"on_each_member's_sign": {"agree": 5, "disagree": 0}, "on_each_pair's_order": {"agree": 7, "disagree": 2, "too_close_to_tell": 1}}, "r²SCAN+rVV10 against rev-vdW-DF2": {"on_each_member's_sign": {"agree": 5, "disagree": 0}, "on_each_pair's_order": {"agree": 8, "disagree": 0, "too_close_to_tell": 2}, "mean_difference": 0.066, "mean_absolute_difference_as_percent_of_the_mean_size": 9.0, "mean_absolute_difference_in_changes_between_members_as_percent_of_their_mean_size": 28.7}, "optB88-vdW against rev-vdW-DF2": {"on_each_member's_sign": {"agree": 5, "disagree": 0}, "on_each_pair's_order": {"agree": 8, "disagree": 0, "too_close_to_tell": 2}, "mean_difference": -0.074, "mean_absolute_difference_as_percent_of_the_mean_size": 9.5, "mean_absolute_difference_in_changes_between_members_as_percent_of_their_mean_size": 34.8}, "RPBE against rev-vdW-DF2": {"on_each_member's_sign": {"agree": 5, "disagree": 0}, "on_each_pair's_order": {"agree": 7, "disagree": 1, "too_close_to_tell": 2}, "mean_difference": -0.138, "mean_absolute_difference_as_percent_of_the_mean_size": 17.8, "mean_absolute_difference_in_changes_between_members_as_percent_of_their_mean_size": 41.7}}}]}